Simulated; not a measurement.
{"formula": "MgNi3B2", "space_group": "P6_422", "property": "relaxed structure and formation energy", "method": {"name": "r²SCAN", "program": "dft", "known_error": "On alloys and other crystals with few anions or none in our tests, it missed measured formation enthalpies by 0.05 eV per atom and volumes by 1.5% on average. Its competing phases and elements may have used one too. Put on one zero, their energies agreed within 0.13 meV per atom in nine of ten, but about one magnetic run in fifty ended in another state."}, "notes": ["A learned potential took the relaxation's first steps, and DFT finished it. No distortion of lower symmetry was looked for, except any that an order of spins or orbitals brings, so the crystal may be unstable against one.", "The hull is built from a list of measured and predicted phases of these elements, in the same method. Most of those were relaxed by a learned potential and then loosely by DFT, which in a few left the potential's cell as it was.", "In our tests the cohesive energies of 22 transition metals missed by 0.4 eV per atom on average, and a compound carries its elements' errors in proportion.", "The states at the Fermi level are averaged over about 0.1 eV.", "A label such as Ni1 counts that element's sites, in the structure's order.", "The formation energy is relative to hcp Mg, ferromagnetic fcc Ni and α-rhombohedral B."], "structure": {"cell": {"a": 4.843, "c": 8.693}, "sites": [["Mg", "3a", 0, 0, 0], ["Ni", "3d", 0.5, 0, 0.5], ["Ni", "6f", 0.5, 0, 0.2076], ["B", "6i", 0.3868, 0.7736, 0]], "relaxed_in": "r²SCAN", "before_relaxation": {"source": "a calculated one from the Materials Project", "space_group": "P6_422", "cell": {"a": 4.844, "c": 8.694}, "sites": [["Mg", "3a", 0, 0, 0], ["Ni", "3d", 0.5, 0, 0.5], ["Ni", "6f", 0.5, 0, 0.2076], ["B", "6i", 0.3867, 0.7734, 0]]}}, "values": {"formation_energy_eV_per_atom": -0.393, "energy_above_hull_meV_per_atom": 0, "cohesive_energy_eV_per_atom": 5.07, "band_gap_eV": 0.0, "states_at_fermi_level_per_eV_per_atom": 0.21, "unenhanced_sommerfeld_coefficient_mJ_per_K2_per_mol_of_atoms": 0.49, "density_g_per_cm3": 6.26, "volume_Å3_per_atom": 9.81, "magnetic_order": "none", "dimensions_of_bonding": 3, "is_polar": false, "nearest_neighbours_Å": {"B–B": 1.9, "Ni–B": 1.99, "Mg–B": 2.6}, "neighbours": {"Mg": "4 B at 2.60 Å, 12 Ni (4 at 2.66, 4 at 2.82 and 4 at 3.02 Å) and 2 Mg at 2.90 Å", "Ni1": "4 B at 2.21 Å, 6 Ni (4 at 2.45 and 2 at 2.54 Å) and 4 Mg at 2.82 Å", "Ni2": "4 B (2 at 1.99 and 2 at 2.04 Å), 5 Ni (2 at 2.45, 2 at 2.52 and 1 at 2.54 Å) and 4 Mg (2 at 2.66 and 2 at 3.02 Å)", "B": "1 B at 1.90 Å, 6 Ni (2 at 1.99, 2 at 2.04 and 2 at 2.21 Å) and 2 Mg at 2.60 Å"}, "lowest_mixture_of_other_formulas": [{"formula": "Mg3Ni7B2", "space_group": "R-3m", "share_of_atoms": 0.486, "formation_energy_eV_per_atom": -0.296, "structure_is_by_analogy": true}, {"formula": "Ni4B3", "space_group": "Pnma", "share_of_atoms": 0.378, "formation_energy_eV_per_atom": -0.283, "structure_is_from": "the Materials Project"}, {"formula": "MgB2", "space_group": "P6/mmm", "share_of_atoms": 0.135, "formation_energy_eV_per_atom": -0.182, "structure_is_from": "the Materials Project"}], "energy_above_that_mixture_meV_per_atom": -118}, "notes_on_the_results": {"notes": ["Learned potentials relaxed some other structures of this formula and put them higher, and DFT didn't calculate them. The nearest is in space group C2/m, and is estimated to lie about 125 meV per atom higher.", "The relaxed crystal is itself among the listed phases, one from the Materials Project, and the Materials Project or the COD lists a sample in its space group.", "No lower state came from starting with parallel or opposed spins.", "It has no gap, as the valence and conduction bands overlap, by at least 0.41 eV."]}, "run_times": {"relaxation_and_ground_state": ["r²SCAN single point, 6 runs (18 atoms): from 15 s (256 k-points, light settings) to 36 s (256 k-points, spin-polarised, light settings) on 4 vCPUs (AMD EPYC), summing to 2.6 min.", "r²SCAN single point, 5 runs (spin-polarised, light settings): from 22 s (18 atoms, 256 k-points) to 71 s (36 atoms, 128 k-points) on 16 vCPUs (AMD EPYC), summing to 4.1 min.", "r²SCAN relaxation (18 atoms, 320 k-points, 6 steps): 13 s on 16 vCPUs (AMD EPYC).", "r²SCAN single point with band energies, 2 runs (18 atoms, 320 k-points): 17 s (bands at 128 k-points) and 33 s (bands at 349 k-points) on 16 vCPUs (AMD EPYC).", "r²SCAN single point with band energies (18 atoms, 320 k-points, bands at 11 k-points): 24 s on 4 vCPUs (AMD EPYC).", "Together these used 95 vCPU-minutes."]}}